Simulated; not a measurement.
{"formula": "LaCd", "space_group": "Pm-3m", "property": "magnetic moments under pressure", "method": {"name": "r²SCAN, from cells of slightly less and more volume with the shape and atoms relaxed, at 0 K", "program": "dft", "known_error": "In our tests of r²SCAN on three strongly magnetic metals, the net moment's fall with pressure was within 12% of the measured one in two of them, but three times too small in YFe₂, and in 29 crystals whose d ln m/d ln V was 1 or more, another meta-GGA found no magnetic order in half, and typically differed by a factor of two in the rest."}, "caution": "The crystal's structure or ground state is in some doubt; see the notes after the results.", "values": {"log_moment_slope_with_log_volume": -0.15, "hydrostatic_bulk_modulus_GPa": 46.3}, "structure": {"cell": {"a": 3.93}, "sites": [["La", "1a", 0, 0, 0], ["Cd", "1b", 0.5, 0.5, 0.5]], "relaxed_in": "r²SCAN", "starting_structure": "a measured one from the Crystallography Open Database"}, "ground_state": {"method": "r²SCAN", "program": "dft", "energy_above_hull_meV_per_atom": 0, "magnetic_order": "ferromagnetic"}, "notes_on_the_results": {"notes": ["With 2% less and more volume (steps of 0.02 in ln V), and the shape and atoms relaxed, in the same magnetic order, the pressure changes by +0.96 and −0.89 GPa, which is a bulk modulus of 46.3 GPa.", "The integral of the spin density's size, which is 0.23 μB per atom, changes by +0.28% when squeezed and by −0.32% when stretched, so d ln m/d ln V is −0.15. The net moment changes by +0.001 and −0.001 μB per formula unit.", "The remaining notes are on the crystal's structure and ground state.", "DFT often gives a metal weak moments that the real one lacks, so this one's may not be real."]}, "run_times": {"this_property": ["r²SCAN relaxation in a fixed cell, 3 runs (2 atoms, 3,456 k-points, spin-polarised, 1 step): 13 to 15 s each on 4 vCPUs (AMD EPYC), summing to 42 s."]}}